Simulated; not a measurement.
{"series": "Single H atoms in oxygen vacancies in amorphous Ga–Zn oxide (Ga:Zn = 1:2)", "what_changes": "the site, named by the metals about the O that was taken out", "about": "These values are gathered from the members' own records, and the series may have further members that aren't given here. A pair of members is compared in the methods that have both. The methods disagree on it if two put it in opposite orders, each by more than any stated margin, and it's otherwise too close to tell if one is within that margin. Signs are counted likewise. A percentage is null where the mean size is within the margin. Agreement between methods doesn't show that they're right.", "quantities": [{"quantity": "the level (+1/−1) from the conduction edge, in eV"}, {"quantity": "the level (+1/−1) from the conduction edge once each charge has made the most downhill of its lowest few hops, if any, in eV"}, {"quantity": "the formation energy at charge +1, in eV"}, {"quantity": "the formation energy at charge −1, in eV"}, {"quantity": "the energy of filling the same site's vacancy from H₂, from charge 0 to +1, for each H and with electrons at the conduction edge, in eV", "methods_and_checks": ["Plane-wave PAW DFT, in periodic amorphous cells of about 72 metal atoms that a learned potential quenched and r²SCAN relaxed. r²SCAN found the structures, and the hybrids are single points there. DD-PBE0 has 1/ε∞ of exact exchange, and HISS is a double range-separated hybrid. \"HSE06, relaxed\" is no single point, but has each structure converged again in HSE06. At each charge DFT relaxed starting structures about the site, and for a full shell that stayed there a learned potential proposed more. The lowest form at the site was taken, which needn't be the lowest in the cell. Where hops were searched, it then settled, step by step, into any lower minimum that it reaches with its electrons kept, either over less than 0.2 eV or, if that minimum is no hop away, by a way no higher than its lowest hop. Values are for the settled form unless they say otherwise. Only forms with the H on metal were searched, and a hydroxyl beside trapped electrons may lie lower. Further electrons count as the defect's if a metal within 4.2 Å of the H has a good share of them, so their trap may be a new bond beside it. Some starts at −1 moved metals or an O by 1 to 3 Å to make room for one, and how fast such a form arises is unknown. The learned potential followed up only the first round of those starts, and only where that gave a new or lower form. A formation energy has the Fermi level at the conduction edge, counts O from ½O₂ and H from ½H₂ at rest, and has Kumagai and Oba's correction for a charge's images. A level (q/q′) is the Fermi level at which those charges tie. Levels are counted from the same method's conduction edge in the perfect cell, with its atoms at rest, so a negative one is in the gap and a positive one in the band. A site that has no such form, as one that traps nothing, has no value. From each method's conduction edge, 29 levels lay on average 0.57 eV higher in r²SCAN than in the RPA with G₀W₀'s edge, and 0.40 higher in HSE06 (19 and 14% of G₀W₀'s gap). DD-PBE0's and HISS's differed from the RPA's by 2 and 5% of it (root mean squares), though their gaps are 17% wider. In a larger sample r²SCAN's offset from the RPA was about 60% greater in Ga₂O₃ than in In-rich films, and HSE06's 35% (from seven and eight levels), so both probably understate a fall in levels with Ga. Shallow forms may ionise in a larger cell, and are commonest in films with little Ga. We found no measured thermodynamic level or formation energy of this defect in an amorphous film, so those and their trends with composition are unchecked. In crystalline ZnO, r²SCAN makes H on an O site a shallow donor, as is observed. Five of hydrogen's harmonic wavenumbers in crystalline ZnO and In₂O₃ were 5.3% from measured ones in r²SCAN (root mean square, with the stretches' anharmonicity taken out), which just misses our bar of 5%. This defect's two were 8% low and 5% high. HSE06's gap of amorphous InGaZnO₄ is 21% under measured ones, and DD-PBE0's and HISS's are 8 to 9% over."], "members": [{"member": "cell 1, site 117 (Ga2Zn)", "r²SCAN": -0.42, "HSE06": -0.15, "DD-PBE0": 0.26, "HISS": -0.04, "HSE06, relaxed": -0.13}, {"member": "cell 1, site 123 (GaZn3)", "r²SCAN": -0.54, "HSE06": -0.2, "DD-PBE0": 0.26, "HISS": 0.05, "HSE06, relaxed": -0.19}, {"member": "cell 1, site 154 (Ga2Zn)", "r²SCAN": -0.41, "HSE06": -0.12, "DD-PBE0": 0.32, "HISS": 0.05, "HSE06, relaxed": -0.1}, {"member": "cell 2, site 108 (Ga2Zn2)", "r²SCAN": -0.92, "HSE06": -0.65, "DD-PBE0": -0.22, "HISS": -0.5, "HSE06, relaxed": -0.63}, {"member": "cell 2, site 131 (Ga2Zn)", "r²SCAN": -0.25, "HSE06": 0.02, "DD-PBE0": 0.47, "HISS": 0.24, "HSE06, relaxed": 0.04}, {"member": "cell 3, site 113 (GaZn3)", "r²SCAN": -0.18, "HSE06": 0.06, "DD-PBE0": 0.49, "HISS": 0.2, "HSE06, relaxed": 0.08}, {"member": "cell 3, site 124 (GaZn3)", "r²SCAN": -0.47, "HSE06": -0.2, "DD-PBE0": 0.24, "HISS": -0.02, "HSE06, relaxed": -0.17}, {"member": "cell 3, site 96 (GaZn3)", "r²SCAN": -0.6, "HSE06": -0.35, "DD-PBE0": 0.12, "HISS": -0.05, "HSE06, relaxed": -0.34}, {"member": "cell 4, site 104 (Zn4)", "r²SCAN": -0.42, "HSE06": -0.1, "DD-PBE0": 0.32, "HISS": 0.01, "HSE06, relaxed": -0.14}, {"member": "cell 4, site 120 (Zn4)", "r²SCAN": -0.39, "HSE06": -0.11, "DD-PBE0": 0.3, "HISS": -0.06, "HSE06, relaxed": -0.09}, {"member": "cell 4, site 75 (Ga3)", "r²SCAN": 0.06, "HSE06": 0.4, "DD-PBE0": 0.89, "HISS": 0.71, "HSE06, relaxed": 0.4}, {"member": "cell 5, site 113 (GaZn2)", "r²SCAN": -0.25, "HSE06": 0.05, "DD-PBE0": 0.5, "HISS": 0.21, "HSE06, relaxed": 0.06}, {"member": "cell 5, site 116 (Ga2Zn)", "r²SCAN": -0.33, "HSE06": -0.04, "DD-PBE0": 0.45, "HISS": 0.21, "HSE06, relaxed": -0.02}, {"member": "cell 5, site 138 (GaZn3)", "r²SCAN": -0.4, "HSE06": -0.06, "DD-PBE0": 0.36, "HISS": 0.08, "HSE06, relaxed": -0.05}, {"member": "cell 6, site 126 (GaZn3)", "r²SCAN": -0.61, "DD-PBE0": 0.15, "HISS": -0.13, "HSE06, relaxed": -0.27}, {"member": "cell 6, site 147 (GaZn2)", "r²SCAN": 0.05, "HSE06": 0.41, "DD-PBE0": 0.88, "HISS": 0.69, "HSE06, relaxed": 0.42}, {"member": "cell 6, site 73 (GaZn2)", "r²SCAN": -0.48, "HSE06": -0.16, "DD-PBE0": 0.31, "HISS": 0.11, "HSE06, relaxed": -0.14}, {"member": "cell 7, site 140 (GaZn2)", "r²SCAN": 0.07, "HSE06": 0.37, "DD-PBE0": 0.81, "HISS": 0.54, "HSE06, relaxed": 0.39}]}, {"quantity": "the energy of filling the same site's vacancy from H₂, from charge +2 to +1, for each H and with electrons at the conduction edge, in eV", "methods_and_checks": ["Plane-wave PAW DFT, in periodic amorphous cells of about 72 metal atoms that a learned potential quenched and r²SCAN relaxed. r²SCAN found the structures, and the hybrids are single points there. DD-PBE0 has 1/ε∞ of exact exchange, and HISS is a double range-separated hybrid. \"HSE06, relaxed\" is no single point, but has each structure converged again in HSE06. At each charge DFT relaxed starting structures about the site, and for a full shell that stayed there a learned potential proposed more. The lowest form at the site was taken, which needn't be the lowest in the cell. Where hops were searched, it then settled, step by step, into any lower minimum that it reaches with its electrons kept, either over less than 0.2 eV or, if that minimum is no hop away, by a way no higher than its lowest hop. Values are for the settled form unless they say otherwise. Only forms with the H on metal were searched, and a hydroxyl beside trapped electrons may lie lower. Further electrons count as the defect's if a metal within 4.2 Å of the H has a good share of them, so their trap may be a new bond beside it. Some starts at −1 moved metals or an O by 1 to 3 Å to make room for one, and how fast such a form arises is unknown. The learned potential followed up only the first round of those starts, and only where that gave a new or lower form. A formation energy has the Fermi level at the conduction edge, counts O from ½O₂ and H from ½H₂ at rest, and has Kumagai and Oba's correction for a charge's images. A level (q/q′) is the Fermi level at which those charges tie. Levels are counted from the same method's conduction edge in the perfect cell, with its atoms at rest, so a negative one is in the gap and a positive one in the band. A site that has no such form, as one that traps nothing, has no value. From each method's conduction edge, 29 levels lay on average 0.57 eV higher in r²SCAN than in the RPA with G₀W₀'s edge, and 0.40 higher in HSE06 (19 and 14% of G₀W₀'s gap). DD-PBE0's and HISS's differed from the RPA's by 2 and 5% of it (root mean squares), though their gaps are 17% wider. In a larger sample r²SCAN's offset from the RPA was about 60% greater in Ga₂O₃ than in In-rich films, and HSE06's 35% (from seven and eight levels), so both probably understate a fall in levels with Ga. Shallow forms may ionise in a larger cell, and are commonest in films with little Ga. We found no measured thermodynamic level or formation energy of this defect in an amorphous film, so those and their trends with composition are unchecked. In crystalline ZnO, r²SCAN makes H on an O site a shallow donor, as is observed. Five of hydrogen's harmonic wavenumbers in crystalline ZnO and In₂O₃ were 5.3% from measured ones in r²SCAN (root mean square, with the stretches' anharmonicity taken out), which just misses our bar of 5%. This defect's two were 8% low and 5% high. HSE06's gap of amorphous InGaZnO₄ is 21% under measured ones, and DD-PBE0's and HISS's are 8 to 9% over."], "members": [{"member": "cell 1, site 117 (Ga2Zn)", "r²SCAN": -0.45, "HSE06": -0.65, "DD-PBE0": -1.19, "HISS": -1.01, "HSE06, relaxed": -0.67}, {"member": "cell 1, site 123 (GaZn3)", "r²SCAN": -0.31, "HSE06": -0.52, "DD-PBE0": -1.02, "HISS": -0.84}, {"member": "cell 1, site 154 (Ga2Zn)", "r²SCAN": -0.62, "HSE06": -0.83, "DD-PBE0": -1.37, "HISS": -1.29, "HSE06, relaxed": -0.84}, {"member": "cell 2, site 108 (Ga2Zn2)", "r²SCAN": -1.57, "HSE06": -1.84, "DD-PBE0": -2.43, "HISS": -2.5, "HSE06, relaxed": -1.85}, {"member": "cell 2, site 131 (Ga2Zn)", "r²SCAN": -1.28, "HSE06": -1.57, "DD-PBE0": -2.13, "HISS": -2.08, "HSE06, relaxed": -1.57}, {"member": "cell 3, site 113 (GaZn3)", "r²SCAN": -0.46, "HSE06": -0.66, "DD-PBE0": -1.27, "HISS": -1.24, "HSE06, relaxed": -0.68}, {"member": "cell 3, site 124 (GaZn3)", "r²SCAN": -1.23, "HSE06": -1.48, "DD-PBE0": -2.04, "HISS": -1.99, "HSE06, relaxed": -1.51}, {"member": "cell 3, site 96 (GaZn3)", "r²SCAN": -0.97, "HSE06": -1.26, "DD-PBE0": -1.8, "HISS": -1.72, "HSE06, relaxed": -1.29}, {"member": "cell 4, site 104 (Zn4)", "r²SCAN": -0.65, "HSE06": -0.9, "DD-PBE0": -1.42, "HISS": -1.31, "HSE06, relaxed": -0.95}, {"member": "cell 4, site 120 (Zn4)", "r²SCAN": -0.76, "HSE06": -1.0, "DD-PBE0": -1.52, "HISS": -1.38, "HSE06, relaxed": -1.02}, {"member": "cell 4, site 75 (Ga3)", "r²SCAN": -0.94, "HSE06": -1.25, "DD-PBE0": -1.82, "HISS": -1.84, "HSE06, relaxed": -1.3}, {"member": "cell 5, site 113 (GaZn2)", "r²SCAN": -1.19, "HSE06": -1.53, "DD-PBE0": -2.13, "HISS": -2.16, "HSE06, relaxed": -1.53}, {"member": "cell 5, site 116 (Ga2Zn)", "r²SCAN": -0.82, "HSE06": -1.1, "DD-PBE0": -1.65, "HISS": -1.53, "HSE06, relaxed": -1.11}, {"member": "cell 5, site 138 (GaZn3)", "r²SCAN": -0.69, "HSE06": -0.88, "DD-PBE0": -1.42, "HISS": -1.33, "HSE06, relaxed": -0.89}, {"member": "cell 6, site 126 (GaZn3)", "r²SCAN": -0.61, "HSE06": -0.91, "DD-PBE0": -1.53, "HISS": -1.56, "HSE06, relaxed": -0.92}, {"member": "cell 6, site 147 (GaZn2)", "r²SCAN": -0.36, "HSE06": -0.57, "HISS": -1.1, "HSE06, relaxed": -0.59}, {"member": "cell 6, site 73 (GaZn2)", "r²SCAN": -1.21, "HSE06": -1.5, "DD-PBE0": -1.99, "HISS": -1.82, "HSE06, relaxed": -1.52}, {"member": "cell 7, site 140 (GaZn2)", "r²SCAN": -1.0, "HSE06": -1.3, "DD-PBE0": -1.87, "HISS": -1.91, "HSE06, relaxed": -1.32}]}, {"quantity": "the barrier of the lowest hop found at charge +1 (from H on metal to a hydroxyl), in eV", "methods_and_checks": ["Plane-wave PAW DFT, in periodic amorphous cells of about 72 metal atoms that a learned potential quenched and r²SCAN relaxed. r²SCAN found the structures, and the hybrids are single points there. DD-PBE0 has 1/ε∞ of exact exchange, and HISS is a double range-separated hybrid. \"HSE06, relaxed\" is no single point, but has each structure converged again in HSE06. At each charge DFT relaxed starting structures about the site, and for a full shell that stayed there a learned potential proposed more. The lowest form at the site was taken, which needn't be the lowest in the cell. Where hops were searched, it then settled, step by step, into any lower minimum that it reaches with its electrons kept, either over less than 0.2 eV or, if that minimum is no hop away, by a way no higher than its lowest hop. Values are for the settled form unless they say otherwise. Only forms with the H on metal were searched, and a hydroxyl beside trapped electrons may lie lower. Further electrons count as the defect's if a metal within 4.2 Å of the H has a good share of them, so their trap may be a new bond beside it. Some starts at −1 moved metals or an O by 1 to 3 Å to make room for one, and how fast such a form arises is unknown. The learned potential followed up only the first round of those starts, and only where that gave a new or lower form. A hop moves an O or H by over 1.5 Å to another site, or changes what an H is bonded to. It keeps any trapped electrons at every minimum and saddle on its way, and in r²SCAN has a barrier back of at least 0.15 eV. Its barrier is r²SCAN's highest saddle over the start, with no zero-point energy or correction for images. Where it has several, those within 0.1 eV of that one were tested too, and some lower ones, as where its prefactor is large. Its rate adds the waiting time over any of them that lengthens the wait by a quarter or more in some method. An untested one may still be the slowest. A rate is along that one way, and counts no time in any minimum but the start. A hop's end may fall further. A single hop may be undone, so these aren't the activation energies of diffusion. A hop is a site's lowest of its sort in r²SCAN, even where the defect would sooner ionise. A site has no value where none of that sort was converged, and may have none where its search suggests a lower one, so those that have one needn't be typical. Nor has it one in a method in which the hop is shallow, with a filled level at its start or a counted saddle over the conduction edge or within 0.3 eV of it. Against the RPA at the same structures, 36 barriers of defects with H were on average 12% lower in r²SCAN, and 7 to 8% in HSE06 and DD-PBE0, while HISS's scattered by 12%. For 24 of bare vacancies, the root mean square difference was 5% in HSE06 and DD-PBE0, 10% in r²SCAN and 14% in HISS. Converged again in cells eight times as large, in r²SCAN at the lower cutoff, 61 barriers moved by 0.10 eV (root mean square; 12% of their mean), and most where the defect rearranges the film widely. Nine more had saddles whose filled level lay over r²SCAN's conduction edge or within 0.3 eV of it, and at least four of those ionised. Even with their electrons kept at the defect, the nine fell by 25% on average (17% in HSE06 at those structures), and two by over 75%. We found no measured barrier or rate that is known to be this defect's, so these values are unchecked. Models of films' anneals and transistors' drift that were built on like calculations have missed their tests against measurements."], "members": [{"member": "cell 1, site 117 (Ga2Zn)", "r²SCAN": 1.07, "HSE06": 1.11, "DD-PBE0": 1.21, "HISS": 1.45, "HSE06, relaxed": 1.12}, {"member": "cell 1, site 123 (GaZn3)", "r²SCAN": 1.01, "HSE06": 1.03, "DD-PBE0": 1.05, "HISS": 1.11, "HSE06, relaxed": 1.04}, {"member": "cell 1, site 154 (Ga2Zn)", "r²SCAN": 1.32, "HSE06": 1.41, "DD-PBE0": 1.47, "HISS": 1.62, "HSE06, relaxed": 1.42}, {"member": "cell 2, site 108 (Ga2Zn2)", "r²SCAN": 1.08, "HSE06": 1.1, "DD-PBE0": 1.17, "HISS": 1.3, "HSE06, relaxed": 1.1}, {"member": "cell 2, site 131 (Ga2Zn)", "r²SCAN": 1.69, "HSE06": 1.78, "DD-PBE0": 1.85, "HISS": 1.99, "HSE06, relaxed": 1.78}, {"member": "cell 2, site 134 (Zn4)", "note": "Its defect led to a lower form of the cell.", "r²SCAN": 1.59, "HSE06": 1.65, "DD-PBE0": 1.76, "HISS": 1.99, "HSE06, relaxed": 1.65}, {"member": "cell 3, site 113 (GaZn3)", "r²SCAN": 1.38, "HSE06": 1.5, "DD-PBE0": 1.61, "HISS": 1.84, "HSE06, relaxed": 1.5}, {"member": "cell 3, site 124 (GaZn3)", "r²SCAN": 1.17, "HSE06": 1.22, "DD-PBE0": 1.3, "HISS": 1.5, "HSE06, relaxed": 1.22}, {"member": "cell 3, site 96 (GaZn3)", "r²SCAN": 1.52, "HSE06": 1.65, "DD-PBE0": 1.77, "HISS": 2.01, "HSE06, relaxed": 1.65}, {"member": "cell 4, site 120 (Zn4)", "r²SCAN": 1.22, "HSE06": 1.3, "DD-PBE0": 1.36, "HISS": 1.45, "HSE06, relaxed": 1.29}, {"member": "cell 4, site 75 (Ga3)", "r²SCAN": 1.32, "HSE06": 1.41, "DD-PBE0": 1.49, "HISS": 1.67, "HSE06, relaxed": 1.41}, {"member": "cell 5, site 113 (GaZn2)", "r²SCAN": 0.88, "HSE06": 0.92, "DD-PBE0": 0.99, "HISS": 1.14, "HSE06, relaxed": 0.93}, {"member": "cell 5, site 116 (Ga2Zn)", "r²SCAN": 1.32, "HSE06": 1.32, "DD-PBE0": 1.37, "HISS": 1.48, "HSE06, relaxed": 1.32}, {"member": "cell 5, site 138 (GaZn3)", "r²SCAN": 1.22, "HSE06": 1.21, "DD-PBE0": 1.3, "HISS": 1.42, "HSE06, relaxed": 1.21}, {"member": "cell 6, site 126 (GaZn3)", "r²SCAN": 1.19, "HSE06": 1.3, "DD-PBE0": 1.43, "HISS": 1.72, "HSE06, relaxed": 1.31}, {"member": "cell 6, site 147 (GaZn2)", "r²SCAN": 1.05, "HSE06": 1.09, "DD-PBE0": 1.16, "HISS": 1.33, "HSE06, relaxed": 1.1}, {"member": "cell 6, site 73 (GaZn2)", "r²SCAN": 1.36, "HSE06": 1.42, "DD-PBE0": 1.51, "HISS": 1.72, "HSE06, relaxed": 1.42}, {"member": "cell 7, site 107 (GaZn3)", "r²SCAN": 1.59, "HSE06": 1.69, "DD-PBE0": 1.8, "HISS": 2.0, "HSE06, relaxed": 1.68}, {"member": "cell 7, site 122 (Ga3)", "note": "Its defect led to a lower form of the cell.", "r²SCAN": 1.3, "HSE06": 1.35, "DD-PBE0": 1.44, "HISS": 1.64, "HSE06, relaxed": 1.35}, {"member": "cell 7, site 140 (GaZn2)", "r²SCAN": 1.15, "HSE06": 1.23, "DD-PBE0": 1.32, "HISS": 1.5, "HSE06, relaxed": 1.23}], "agreement": {"margin": 0.05, "all methods": {"on_each_member's_sign": {"agree": 20, "disagree": 0}, "on_each_pair's_order": {"agree": 145, "disagree": 4, "too_close_to_tell": 41}}, "HSE06 against r²SCAN": {"on_each_member's_sign": {"agree": 20, "disagree": 0}, "on_each_pair's_order": {"agree": 160, "disagree": 0, "too_close_to_tell": 30}, "mean_difference": 0.063, "mean_absolute_difference_as_percent_of_the_mean_size": 5.0, "mean_absolute_difference_in_changes_between_members_as_percent_of_their_mean_size": 18.7}, "DD-PBE0 against r²SCAN": {"on_each_member's_sign": {"agree": 20, "disagree": 0}, "on_each_pair's_order": {"agree": 157, "disagree": 1, "too_close_to_tell": 32}, "mean_difference": 0.147, "mean_absolute_difference_as_percent_of_the_mean_size": 11.5, "mean_absolute_difference_in_changes_between_members_as_percent_of_their_mean_size": 27.2}, "HISS against r²SCAN": {"on_each_member's_sign": {"agree": 20, "disagree": 0}, "on_each_pair's_order": {"agree": 146, "disagree": 4, "too_close_to_tell": 40}, "mean_difference": 0.322, "mean_absolute_difference_as_percent_of_the_mean_size": 25.4, "mean_absolute_difference_in_changes_between_members_as_percent_of_their_mean_size": 51.8}, "HSE06, relaxed against r²SCAN": {"on_each_member's_sign": {"agree": 20, "disagree": 0}, "on_each_pair's_order": {"agree": 161, "disagree": 0, "too_close_to_tell": 29}, "mean_difference": 0.065, "mean_absolute_difference_as_percent_of_the_mean_size": 5.2, "mean_absolute_difference_in_changes_between_members_as_percent_of_their_mean_size": 18.1}}}, {"quantity": "the barrier of the lowest hop found at charge +1 (H moves among the metals), in eV", "methods_and_checks": ["Plane-wave PAW DFT, in periodic amorphous cells of about 72 metal atoms that a learned potential quenched and r²SCAN relaxed. r²SCAN found the structures, and the hybrids are single points there. DD-PBE0 has 1/ε∞ of exact exchange, and HISS is a double range-separated hybrid. \"HSE06, relaxed\" is no single point, but has each structure converged again in HSE06. At each charge DFT relaxed starting structures about the site, and for a full shell that stayed there a learned potential proposed more. The lowest form at the site was taken, which needn't be the lowest in the cell. Where hops were searched, it then settled, step by step, into any lower minimum that it reaches with its electrons kept, either over less than 0.2 eV or, if that minimum is no hop away, by a way no higher than its lowest hop. Values are for the settled form unless they say otherwise. Only forms with the H on metal were searched, and a hydroxyl beside trapped electrons may lie lower. Further electrons count as the defect's if a metal within 4.2 Å of the H has a good share of them, so their trap may be a new bond beside it. Some starts at −1 moved metals or an O by 1 to 3 Å to make room for one, and how fast such a form arises is unknown. The learned potential followed up only the first round of those starts, and only where that gave a new or lower form. A hop moves an O or H by over 1.5 Å to another site, or changes what an H is bonded to. It keeps any trapped electrons at every minimum and saddle on its way, and in r²SCAN has a barrier back of at least 0.15 eV. Its barrier is r²SCAN's highest saddle over the start, with no zero-point energy or correction for images. Where it has several, those within 0.1 eV of that one were tested too, and some lower ones, as where its prefactor is large. Its rate adds the waiting time over any of them that lengthens the wait by a quarter or more in some method. An untested one may still be the slowest. A rate is along that one way, and counts no time in any minimum but the start. A hop's end may fall further. A single hop may be undone, so these aren't the activation energies of diffusion. A hop is a site's lowest of its sort in r²SCAN, even where the defect would sooner ionise. A site has no value where none of that sort was converged, and may have none where its search suggests a lower one, so those that have one needn't be typical. Nor has it one in a method in which the hop is shallow, with a filled level at its start or a counted saddle over the conduction edge or within 0.3 eV of it. Against the RPA at the same structures, 36 barriers of defects with H were on average 12% lower in r²SCAN, and 7 to 8% in HSE06 and DD-PBE0, while HISS's scattered by 12%. For 24 of bare vacancies, the root mean square difference was 5% in HSE06 and DD-PBE0, 10% in r²SCAN and 14% in HISS. Converged again in cells eight times as large, in r²SCAN at the lower cutoff, 61 barriers moved by 0.10 eV (root mean square; 12% of their mean), and most where the defect rearranges the film widely. Nine more had saddles whose filled level lay over r²SCAN's conduction edge or within 0.3 eV of it, and at least four of those ionised. Even with their electrons kept at the defect, the nine fell by 25% on average (17% in HSE06 at those structures), and two by over 75%. We found no measured barrier or rate that is known to be this defect's, so these values are unchecked. Models of films' anneals and transistors' drift that were built on like calculations have missed their tests against measurements."], "members": [{"member": "cell 1, site 117 (Ga2Zn)", "r²SCAN": 1.16, "HSE06": 1.23, "DD-PBE0": 1.26, "HISS": 1.25, "HSE06, relaxed": 1.23}, {"member": "cell 1, site 123 (GaZn3)", "r²SCAN": 1.23, "HSE06": 1.27, "DD-PBE0": 1.3, "HISS": 1.31, "HSE06, relaxed": 1.27}, {"member": "cell 1, site 154 (Ga2Zn)", "r²SCAN": 0.65, "HSE06": 0.68, "DD-PBE0": 0.73, "HISS": 0.84, "HSE06, relaxed": 0.68}, {"member": "cell 2, site 108 (Ga2Zn2)", "r²SCAN": 2.34, "HSE06": 2.46, "DD-PBE0": 2.56, "HISS": 2.79, "HSE06, relaxed": 2.45}, {"member": "cell 2, site 131 (Ga2Zn)", "r²SCAN": 2.24, "HSE06": 2.37, "DD-PBE0": 2.43, "HISS": 2.62, "HSE06, relaxed": 2.37}, {"member": "cell 2, site 134 (Zn4)", "note": "Its defect led to a lower form of the cell.", "r²SCAN": 3.02, "HSE06": 3.09, "DD-PBE0": 3.11, "HISS": 3.24, "HSE06, relaxed": 3.09}, {"member": "cell 3, site 124 (GaZn3)", "r²SCAN": 0.79, "HSE06": 0.89, "DD-PBE0": 0.94, "HISS": 1.07, "HSE06, relaxed": 0.89}, {"member": "cell 3, site 96 (GaZn3)", "r²SCAN": 0.94, "HSE06": 0.95, "DD-PBE0": 0.94, "HISS": 0.94, "HSE06, relaxed": 0.95}, {"member": "cell 4, site 120 (Zn4)", "r²SCAN": 1.67, "HSE06": 1.74, "DD-PBE0": 1.77, "HISS": 1.86, "HSE06, relaxed": 1.74}, {"member": "cell 4, site 75 (Ga3)", "r²SCAN": 2.04, "HSE06": 2.09, "DD-PBE0": 2.12, "HISS": 2.23, "HSE06, relaxed": 2.1}, {"member": "cell 5, site 113 (GaZn2)", "r²SCAN": 2.18, "HSE06": 2.37, "DD-PBE0": 2.5, "HISS": 2.77, "HSE06, relaxed": 2.38}, {"member": "cell 5, site 116 (Ga2Zn)", "r²SCAN": 2.08, "HSE06": 2.18, "DD-PBE0": 2.24, "HISS": 2.34, "HSE06, relaxed": 2.18}, {"member": "cell 5, site 138 (GaZn3)", "r²SCAN": 1.21, "HSE06": 1.15, "DD-PBE0": 1.14, "HISS": 1.04, "HSE06, relaxed": 1.15}, {"member": "cell 6, site 126 (GaZn3)", "r²SCAN": 2.1, "HSE06": 2.23, "DD-PBE0": 2.37, "HISS": 2.68}, {"member": "cell 6, site 147 (GaZn2)", "r²SCAN": 2.51, "HSE06": 2.54, "DD-PBE0": 2.58, "HISS": 2.79, "HSE06, relaxed": 2.54}, {"member": "cell 7, site 107 (GaZn3)", "r²SCAN": 2.27, "HSE06": 2.32, "DD-PBE0": 2.34, "HISS": 2.44, "HSE06, relaxed": 2.32}], "agreement": {"margin": 0.05, "all methods": {"on_each_member's_sign": {"agree": 16, "disagree": 0}, "on_each_pair's_order": {"agree": 105, "disagree": 5, "too_close_to_tell": 10}}, "HSE06 against r²SCAN": {"on_each_member's_sign": {"agree": 16, "disagree": 0}, "on_each_pair's_order": {"agree": 112, "disagree": 0, "too_close_to_tell": 8}, "mean_difference": 0.0706, "mean_absolute_difference_as_percent_of_the_mean_size": 4.4, "mean_absolute_difference_in_changes_between_members_as_percent_of_their_mean_size": 8.2}, "DD-PBE0 against r²SCAN": {"on_each_member's_sign": {"agree": 16, "disagree": 0}, "on_each_pair's_order": {"agree": 109, "disagree": 2, "too_close_to_tell": 9}, "mean_difference": 0.119, "mean_absolute_difference_as_percent_of_the_mean_size": 7.2, "mean_absolute_difference_in_changes_between_members_as_percent_of_their_mean_size": 13.6}, "HISS against r²SCAN": {"on_each_member's_sign": {"agree": 16, "disagree": 0}, "on_each_pair's_order": {"agree": 106, "disagree": 5, "too_close_to_tell": 9}, "mean_difference": 0.236, "mean_absolute_difference_as_percent_of_the_mean_size": 14.5, "mean_absolute_difference_in_changes_between_members_as_percent_of_their_mean_size": 28.0}, "HSE06, relaxed against r²SCAN": {"on_each_member's_sign": {"agree": 15, "disagree": 0}, "on_each_pair's_order": {"agree": 98, "disagree": 1, "too_close_to_tell": 6}, "mean_difference": 0.0673, "mean_absolute_difference_as_percent_of_the_mean_size": 4.3, "mean_absolute_difference_in_changes_between_members_as_percent_of_their_mean_size": 7.9}}}]}